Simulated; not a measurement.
{"formula": "Ba2MnGaS5", "space_group": "Cmc2_1", "property": "magnetic ground state among collinear orders", "method": {"name": "r²SCAN+rVV10", "program": "dft", "known_error": "On insulators without a U in our tests, it told rightly whether a magnet has a net moment or is an antiferromagnet in 124 of 135, missed measured ordered moments by 0.4 μB on average, and gave an order to 9 of 22 that really have none. Its competing phases and elements may have used any of our builds. Put on one zero, their energies agreed within 0.13 meV per atom in nine of ten, but about one magnetic run in fifty ended in another state."}, "notes": ["The moments are spins alone, and a site's is that within a sphere whose radius is about 0.4 of its atom's shortest bond.", "A label such as S1 counts that element's sites, in the structure's order."], "caution": "Some of these results are doubtful; see the notes after them.", "structure": {"cell": {"a": 3.966, "b": 17.611, "c": 12.545}, "sites": [["Ba", "4a", 0, 0.1197, 0], ["Ba", "4a", 0, 0.138, 0.3769], ["Mn", "4a", 0, 0.2092, 0.663], ["Ga", "4a", 0, 0.4319, 0.2528], ["S", "4a", 0, 0.0663, 0.6488], ["S", "4a", 0, 0.2913, 0.0445], ["S", "4a", 0, 0.3105, 0.313], ["S", "4a", 0, 0.3389, 0.6836], ["S", "4a", 0, 0.497, 0.8986]], "relaxed_in": "r²SCAN+rVV10", "starting_structure": "a calculated one from the Alexandria database"}, "values": {"magnetic_order": "antiferromagnetic", "kind_of_order_is_decided_in_this_method": true, "net_moment_μB_per_formula_unit": 0.0, "site_moments_μB": {"Mn": [3.68, -3.68], "S1": [0.04, -0.04], "S4": [0.06, -0.06]}, "list_of_orders": [{"order": "the ground state's order (spins opposed in none of the Mn–Mn pairs at 3.97 Å, all at 6.73 Å and none at 9.03 Å)", "energy_meV_per_magnetic_atom": -1.3}, {"order": "spins opposed in none of the Mn–Mn pairs at 3.97 Å, half at 6.73 Å and none at 9.03 Å", "energy_meV_per_magnetic_atom": -0.6}, {"order": "spins opposed in none of the Mn–Mn pairs at 3.97 Å, all at 6.73 Å and all at 9.03 Å", "energy_meV_per_magnetic_atom": -0.6}, {"order": "parallel spins", "energy_meV_per_magnetic_atom": 0}, {"order": "spins opposed in all of the Mn–Mn pairs at 3.97 Å, half at 6.73 Å and half at 9.03 Å", "energy_meV_per_magnetic_atom": 22}]}, "ground_state": {"method": "r²SCAN+rVV10", "program": "dft", "energy_above_hull_meV_per_atom": 78}, "notes_on_the_results": {"notes": ["By their coarse meshes of k-points, the list's energies can be several meV off.", "Spins are parallel out to 3.97 Å, and opposed in all of the Mn–Mn pairs at 6.73 Å and in none at 7.93 Å. The spins form alternating (001) layers, 6.3 Å apart.", "This is the lowest state found from eight collinear starts. The list's distances and energies, per Mn, are from rougher runs with fewer k-points, on the structure relaxed from parallel spins. With the full k-points, and relaxed only where that promised a gain, this state lies 1.2 meV per Mn below parallel spins. Relaxing this order promised next to no gain, so its structure is the one to which the parallel start relaxed. The list leaves out further states, from +0.1 up.", "Calculated moments can open a gap as narrow as this crystal's in one that is really a metal, as r²SCAN's do in TaSe₂, though a real gap may also be wider."]}}